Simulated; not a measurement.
{"film": "RuSi", "face": "CsCl-type RuSi(110)", "precursor": "Ru(Me-amd)2(CO)2", "co_reactants": ["SiH4"], "abbreviations": {"HMe-amd": "N,N'-dimethylacetamidine, C4H10N2", "Me-amd": "N,N'-dimethylacetamidinate, C4H9N2"}, "about": "A calculated cycle of thermal atomic layer deposition (ALD), in growth on one face of the film itself, so it says nothing of nucleation on another material. Its values are calculated, and use a measurement only where they say so. The precursor and the process may never have been tried, and volatility wasn't calculated. * marks an adsorbed species, (g) a gas and (s) a solid. Formulas show which atoms are joined, and no multiple bonds.", "caveat": "In rev-vdW-DF2's tests of this slab with Cl, CO and an adatom, a finer k-mesh than the energies' moved an energy of adsorption by up to 0.03 eV (1.5%), a wider cell (where the site was the same) by 0.02 eV (1.1%), and more held layers by 0.04 eV (2.2%), where the percentages are of those energies' mean size. The film is taken to be this form of the crystal, though it may grow in another, or be amorphous.", "series": ["Thermal ALD on CsCl-type RuSi(110) with SiH4, in which the metal's precursor changes", "Thermal ALD on CsCl-type RuSi(110) from Ru(Me-amd)2(CO)2, in which the co-reactant changes", "Thermal ALD from Ru(Me-amd)2(CO)2 and SiH4, in which the film or its face changes"], "conditions": "Ru(Me-amd)2(CO)2 at 10 Pa for 2 s, then SiH4 at 100 Pa for 10 s, each followed by 5 s in vacuum.", "method": {"slab": "The slab was cut from the crystal at rev-vdW-DF2's lattice (a = 2.931 Å), and is 6.3 Å thick, with its lowest 50% of atoms held and Ru and Si outermost. In rev-vdW-DF2 it had the lowest surface energy of 8 endings of 5 low-index faces that aren't polar, each in its smallest cell, at chemical potentials midway between those of the film's equilibria with its two neighbouring solids.", "dft": "Plane-wave PAW DFT in our DFT code. Each adsorbed fragment and each step was calculated alone on a slab about 11 to 14 Å wide. Learned potentials proposed poses and paths, and rev-vdW-DF2 gave the structures and the adsorbates' harmonic vibrations. r²SCAN+rVV10, optB88-vdW and RPBE are single points on those. optB88-vdW is close kin to rev-vdW-DF2, so their agreement shows little. RPBE has no dispersion, and can leave a molecule unbound on those structures, which acts as a false barrier to its landing, so its kinetics means little for bulky precursors.", "network": "The steps were listed by rule: the loss of each ligand, the scissions of small fragments, chosen transfers of H and of ligands, and the ways to volatile products. A step outside that list may be faster. A metal complex or silane that any of our cycles doses is taken only in the pose in which it lands, even where a step makes it on the face. Some have a form that is lower by 0.2 to about 2 eV, so such a step can be far too slow. A larger ligand breaks down only by the one or two routes that a rough search with the learned potential PET-MAD found easiest, and takes H in one order. That choice matters: for one Ru precursor, adding other cycles' carbon fragments cut the growth 7 to 600 times, and the precursor's own deposition thousands of times.", "rates": "Harmonic transition-state theory, on the adsorbates' own modes less a saddle's lowest, with those under 50 cm⁻¹ raised to that, and ideal gases with their full entropy. There's no tunnelling, and equivalent paths count once. Diffusion and a molecule's landing in its adsorbed state are assumed to have no barrier. An atom joins or leaves a solid, with no barrier, as a bare adatom. On a flat face a lone one usually lies well above the solid, so the last ligand may leave more easily at a real step or island. A metal atom can also do so with one of the face's O, as at a kink, and in a further run with one halogen. Either can give etching, which may or may not be real. Where DFT's layers of a compound film's own elements, or of Al or Zn, gather into islands, atoms also pass straight between those and the solids, which can speed etching as well as growth, though a step's values are a lone adatom's. Other atoms first have to leave theirs.", "simulation": "Our own mean-field rate equations, with 15 sites a nm² and nothing fitted to measurements, ran from the clean face for up to 100 cycles. Residues can go on building up for thousands, so even a growth that isn't marked as still changing may later fall, or stop. By-products never return, one with a metal, Si or B but no C or H leaves no faster than its vapour pressure in that functional allows (where it isn't also a reactant, and the calculated solids and 100 Pa of O2 can make it up; RPBE's is often many powers of ten above the others', and can give false etching), and the face keeps its structure. In a cycle, residues stay on top and block the face, and a solid that their chemical potentials favour is only noted. The precursor was also run by itself, on the steps that all its cycles on this face share, and once more with its metal's carbides, nitrides, oxides and phosphides free to grow and one atomic layer of the film within reach. Any carbon of its own can also become graphite, with no barrier, in a third such run, and in no other. In those three its own O, and its N except on a nitride, are crowded as its other fragments are. No other solid has a surface of its own, so the model can miss the growth of an oxide that ends a real window. The cycles ended sooner only where they repeated exactly, or were very slow to integrate. Any others are marked as still changing if their deposit varied by over 5% plus 0.005 atoms a nm² in the last 30, unless they swing. A swing's mean can depend on the time steps. The metal and each calculated compound of the film's two elements can grow, with no barrier to nucleation or to mixing, though a bare metal atom reaches a compound only through its pure solid, and one atomic layer of the earlier film can react in each cycle, or in the whole of a reactant's run by itself. Many windows rest on that depth. Si or B that nothing takes up stays adsorbed, so its dose limits itself by assumption. Bare foreign adatoms that are under 1e-20 a site name no solid, unless the face also holds islands of them, or bare carbon chains.", "crowding": "A fragment's binding weakens as in DFT's layers of it, or of one with the same two or more atoms other than H, and steeply beyond the densest, which a small cell can make too sharp for a large ligand. Any other, and NH3, is raised by the layer's spreading pressure times its van der Waals footprint, and if it's volatile by at most its binding. Any attraction in DFT's layers is left out, unless single atoms gather into islands. A gas with a calculated vapour pressure counts as volatile above 1e-4 Pa, a sharp switch that can itself start or stop the growth. Only this cycle's own layers lend their curves, so another cycle on this face may crowd the same fragment differently. A molecule that may lie on top of the layer takes almost no room, so one that evaporates slowly can pile up past a layer. A metal complex's saddle is raised as its reactants are, and any other by the mean of its two sides. There are no hydrogen bonds between unlike species, so NH3 and H2O are hindered too much. In 5678 of our rev-vdW-DF2 calculations of a fragment or a saddle in a layer of another, made after this rule was chosen, the mean rise was 0.52 eV, and 0.80 eV by this rule, whose mean error was 0.50 eV (77% of the rises' mean size). 40% of those layers were of O, CO, Cl or F, and 75% on pure metals. A full layer can jam, since a step's products need their whole size in it, which can give a false lack of growth. Growth can be very sensitive to those sizes: making one residue 7% smaller cut one cycle's a hundredfold, and giving fragments that differ only in H their own sizes, in place of one, moved some onsets by over 200 K, in several functionals alike. The model also assumes that H crowds only H, that bare metal atoms crowd only each other, that a co-reactant's own O, N, halogen, Si, B, Al or Zn species crowd only each other (but for O beside a halide or oxide precursor), and that all the rest crowd each other. In DFT's layers those groups do crowd each other. The assumption stands in for a real layer's defects and for reactions on top of it, so the groups' amounts can add up to more than a real face holds. One further run has a single group. Where a layer was calculated in two cells, and its lone fragment binds more strongly in the wider one than in the narrower, that gain is left out, as is any smaller repulsion."}, "checks_against_measurements": ["This model missed our pass mark against published processes (70% of each outcome right, and temperatures within 50 K, better than guessing their median and 75% in order). So did an earlier version, whose cases guided its changes. It ran at its own doses, on flat faces, and is fitted to no case, but wasn't built blind to any. Growth counted, self-limited or not, at any temperature that the paper tried, unless one foreign solid stayed favoured. The figures are rev-vdW-DF2's. Its new cases are too few for a pass. Of 6 processes that grew the metal, it grew it in 3, but all of those are just old cases with one more dose. In 6 that grew an oxide or a nitride, it grew no metal, but nothing else either. For 7 precursors, its temperatures of decomposition were a mean 219 K from the published ones (42% of the absolute temperature; +162 K with its sign), or 120 K (23%; +40 K) if their carbon can become graphite, against 85 K for guessing their median. Many of the published ones are only upper bounds, and one is disputed. On the old cases, which are no test of the changes, it grew the metal in 19 of the 24 that did (RPBE in 4, and rev-vdW-DF2 in 2 if every adsorbate crowds every other), and wrongly in 3 of the 11 that didn't. It was off by 78 K (16%; +58 K) in 18 lowest reported temperatures of growth, against 47 K for guessing, and by 267 K (50%; +255 K) in 8 of decomposition, or 126 K (24%; +37 K) with graphite, against 86 K. Temperatures outside 50 to 650 °C count as those ends, and without graphite 9 of the 15 precursors didn't decompose below 650 °C. Most of the processes that grew the metal burn the ligands of Ru, Rh or Ir, and none confirms the model's growth from a chloride, or of a silicide or an aluminide.", "Against the tabulated enthalpies of 26 whole reactions of 12 precursors (halides, carbonyls and RuO₄), for each molecule of precursor, the mean absolute error was 1.57 eV (47% of the mean size) in rev-vdW-DF2, 1.59 (47%) in r²SCAN+rVV10, 1.94 (57%) in optB88-vdW and 1.76 (52%) in RPBE. Every one was too far uphill in every method, so the methods' spread doesn't show this error. VASP repeated three of them in all but RPBE, and was a further 0.05 to 0.36 eV uphill (2% to 13% of the error). In rev-vdW-DF2, 93 differences between them of over 0.3 eV (5.1 on average) were 15% off, and 95% had the right sign. So rev-vdW-DF2 missed our pass mark (0.5 eV and 15%). For 3 that burn two precursors' ligands, the mean absolute error was 5.53 eV (8.9% of the mean size) in rev-vdW-DF2, 4.46 (7.1%) in r²SCAN+rVV10, 5.67 (9.1%) in optB88-vdW and 4.88 (7.8%) in RPBE. So rev-vdW-DF2 missed our pass mark (the same).", "Against 15 barriers of small molecules on Ru, Rh, Ir and NiAl, derived from measurements (three are those of functionals that match molecular beams, one of them RPBE), the mean absolute error was 0.41 eV (46% of the mean size) in rev-vdW-DF2, 0.50 (55%) in r²SCAN+rVV10, 0.35 (39%) in optB88-vdW and 0.16 (18%) in RPBE. On average rev-vdW-DF2 put the 7 from the gas 0.56 eV (77%) too low, the 5 splittings on the surface 0.29 eV (31%) too low and the 3 recombinations 0.28 eV (22%) too high. In rev-vdW-DF2, 29 differences between them of over 0.2 eV (0.87 on average) were 58% off, and 86% had the right sign. So rev-vdW-DF2 missed our pass mark (0.2 eV and 25%, with differences under 50% off and 85% right in sign). RPBE met it. Trends between faces are barely tested. No measured case had a halogen, a precursor or a large ligand, or was on Mo or a silicide.", "Against 9 binding energies of H, O and small molecules on Ru, Rh and Ir, derived from measurements, the mean absolute error was 0.33 eV (29% of the mean size) in rev-vdW-DF2, 0.49 (43%) in r²SCAN+rVV10, 0.33 (29%) in optB88-vdW and 0.29 (25%) in RPBE. In rev-vdW-DF2, all of them were too strong. RPBE's error is mostly that of NH₃ and two alkanes, which it binds too weakly or not at all. In rev-vdW-DF2, 7 differences between them of over 0.2 eV (0.61 on average) were 25% off, and 100% had the right sign. So rev-vdW-DF2 missed our pass mark (0.2 eV and 25%, with differences under 50% off and 85% right in sign). Trends between faces are barely tested. No measured case had a halogen, a precursor or a large ligand, or was on Mo or a compound."], "this_network": {"fragments": 78, "steps": {"with a saddle": 124, "with no saddle on their lowest proposed path": 3, "with an estimated top": 3}, "layers": 21}, "how_steps_are_given": "Each functional's list is the reaction energy and the barrier (electronic, in eV), and log10 of the rate constant per second at 200, 300 and 400 °C. All are for the bare face, and count from reactants that lie apart, so crowding changes them. A rate is the constant times each reactant's coverage, and a landing's is for one site at its dose's pressure. The bonds and the prefactor are rev-vdW-DF2's, and the prefactor goes with the electronic barrier at 300 °C. The lists of fastest steps rank only scissions, chosen transfers and desorption, and not additions or most other reverse steps, which may be faster.", "cycle": {"simulation": "rev-vdW-DF2's at 375 °C", "outcome": "unlimited growth, off the film's composition, with solid Si3N4 favoured", "its last cycle's balance for each Ru atom, to two figures, without traces but with side reactions, which an endless supply of gas can make huge": "Ru(Me-amd)2(CO)2(g) + 1.5 SiH4(g) → 0.5 Ru2Si3(s) + 1.9 CH3NCCH2(g) + 0.4 C2H2(g) + 1.6 HCN(g) + 2 CO(g) + 6.1 H2(g) + 0.26 N2(g)", "route": "One closed route along that cycle's net flows, for one unit of Ru2Si3. Others run beside it, so its net reaction needn't be the balance.", "net": {"reaction": "2 Ru(Me-amd)2(CO)2(g) + 3 SiH4(g) → Ru2Si3(s) + 4 CH3NCCH2(g) + 4 HCN(g) + 4 CO(g) + 12 H2(g)", "electronic energy, and free energy at 200, 300 and 400 °C with each gas at 1 bar, in eV": {"rev-vdW-DF2": [14.38, -0.49, -3.09, -5.72], "r²SCAN+rVV10": [15.87, 1.01, -1.6, -4.23], "optB88-vdW": [14.54, -0.32, -2.93, -5.56], "RPBE": [11.69, -3.18, -5.78, -8.41]}, "agreement": "The functionals agree on the sign at 300 °C, where they differ by up to 4.18 eV, or 125% of its mean size.", "by_other_methods": {"about": "Enthalpy at 298 K, partly from measurement. The gases and the solid's free atoms are in each method, in Gaussians, with rev-vdW-DF2's vibrations. The atoms condense by their elements' measured enthalpies of sublimation (CRC Handbook, 2000), and a compound forms from its elements in rev-vdW-DF2. It has no spin–orbit coupling, whose lowering of a heavy atom would put deposition further downhill. No rate or simulation uses it. Against the tabulated enthalpies of 12 reductions of gaseous halides and oxides by H₂, the mean absolute error was 0.46 eV (20% of the mean size) in ωB97M-V, 0.55 (23%) in ωB97M(2) and 0.35 (15%) in CCSD(T). So ωB97M-V missed our pass mark (0.5 eV and 15%). On the 26 reactions by which the slabs' methods were checked, the mean absolute error was 0.72 eV (21% of the mean size) in ωB97M-V, 0.85 (25%) in ωB97M(2) and 0.32 (9.4%) in CCSD(T). On the 3 that burn ligands, the mean absolute error was 1.68 eV (2.7% of the mean size) in ωB97M-V, 1.68 (2.7%) in ωB97M(2) and 0.32 (2.1%) in CCSD(T) (on the 1 that gave a value). No scored case had Rh or Ir.", "enthalpy_at_25_°C_eV": {"CCSD(T)": 10.28, "ωB97M-V": 10.17, "ωB97M(2)": 11.51}}}, "doses": [{"dose": "Ru(Me-amd)2(CO)2", "sum": "2 Ru(Me-amd)2(CO)2(g) + 3 Si* → Ru2Si3(s) + 4 CH3NCCH2(g) + 4 HCN(g) + 4 CO(g) + 6 H2(g)", "steps": [{"step": "Ru(Me-amd)2(CO)2(g) → Ru(Me-amd)2(CO)2*", "times": "2", "rev-vdW-DF2": [-1.29, 0.0, 3.6, 3.6, 3.6], "r²SCAN+rVV10": [-1.52, 0.0, 3.6, 3.6, 3.6], "optB88-vdW": [-1.38, 0.0, 3.6, 3.6, 3.6], "RPBE": [1.22, 1.22, -19.2, -16.7, -15.0]}, {"step": "Ru(Me-amd)2(CO)2* → Ru(Me-amd)2(CO)* + CO*", "times": "2", "rev-vdW-DF2": [-2.53, 0.02, 12.3, 12.3, 12.4], "r²SCAN+rVV10": [-2.69, 0.01, 12.5, 12.5, 12.5], "optB88-vdW": [-2.39, 0.02, 12.3, 12.3, 12.4], "RPBE": [-1.85, 0.07, 11.8, 12.0, 12.0], "bonds_at_the_saddle": "Ru–C 2.35 Å", "log10_prefactor": 12.5}, {"step": "Ru(Me-amd)2(CO)* → Ru(Me-amd)(CO)* + Me-amd*", "times": "2", "rev-vdW-DF2": [-0.18, 0.62, 6.6, 7.8, 8.6], "r²SCAN+rVV10": [-0.27, 0.65, 6.2, 7.4, 8.3], "optB88-vdW": [-0.16, 0.55, 7.3, 8.3, 9.0], "RPBE": [-0.59, 0.52, 7.6, 8.6, 9.3], "bonds_at_the_saddle": "Ru–N 2.94 Å", "log10_prefactor": 13.2}, {"step": "Ru(Me-amd)(CO)* → Ru(CO)* + Me-amd*", "times": "2", "rev-vdW-DF2": [0.68, 0.83, 3.8, 5.3, 6.4], "r²SCAN+rVV10": [0.72, 0.93, 2.8, 4.5, 5.7], "optB88-vdW": [0.67, 0.79, 4.3, 5.7, 6.8], "RPBE": [0.41, 0.76, 4.6, 6.0, 7.0], "bonds_at_the_saddle": "Ru–N 3.05 Å", "log10_prefactor": 12.6}, {"step": "Me-amd* → CH3NC(CH3)NCH2* + H*", "times": "4", "rev-vdW-DF2": [0.39, 1.06, 3.1, 4.9, 6.1], "r²SCAN+rVV10": [0.54, 1.07, 3.0, 4.8, 6.1], "optB88-vdW": [0.35, 1.13, 2.4, 4.3, 5.6], "RPBE": [0.47, 1.17, 1.9, 3.9, 5.3], "bonds_at_the_saddle": "C–H 1.58 Å", "log10_prefactor": 14.2}, {"step": "CH3NC(CH3)NCH2* → CH3NC(CH3)NCH* + H*", "times": "4", "rev-vdW-DF2": [0.46, 0.76, 6.3, 7.5, 8.3], "r²SCAN+rVV10": [0.39, 0.68, 7.1, 8.2, 8.9], "optB88-vdW": [0.63, 0.94, 4.3, 5.9, 7.0], "RPBE": [0.71, 1.01, 3.6, 5.3, 6.5], "bonds_at_the_saddle": "C–H 1.61 Å", "log10_prefactor": 14.2}, {"step": "CH3NC(CH3)NCH* → CH3NC(CH3)N* + CH*", "times": "4", "rev-vdW-DF2": [0.14, 0.95, 3.2, 4.9, 6.1], "r²SCAN+rVV10": [0.04, 0.93, 3.5, 5.1, 6.3], "optB88-vdW": [0.11, 0.92, 3.5, 5.2, 6.4], "RPBE": [0.3, 1.06, 2.1, 4.0, 5.4], "bonds_at_the_saddle": "C–N 1.92 Å", "log10_prefactor": 13.3}, {"step": "CH3NC(CH3)N* → CH3CNCH3* + N*", "times": "4", "rev-vdW-DF2": [0.21, 0.54, 6.7, 7.6, 8.3], "r²SCAN+rVV10": [0.32, 0.67, 5.3, 6.5, 7.3], "optB88-vdW": [0.2, 0.45, 7.7, 8.5, 9.0], "RPBE": [0.23, 0.55, 6.6, 7.5, 8.2], "bonds_at_the_saddle": "C–N 1.94 Å", "log10_prefactor": 12.4}, {"step": "CH3CNCH3* → CH3NCCH2* + H*", "times": "4", "rev-vdW-DF2": [0.5, 0.92, 2.6, 4.0, 5.1], "r²SCAN+rVV10": [0.36, 0.85, 3.3, 4.6, 5.6], "optB88-vdW": [0.55, 1.0, 1.7, 3.3, 4.5], "RPBE": [0.92, 1.35, -2.0, 0.3, 1.9], "bonds_at_the_saddle": "C–H 1.65 Å", "log10_prefactor": 12.1}, {"step": "CH3NCCH2* → CH3NCCH2(g)", "times": "4", "rev-vdW-DF2": [1.86, 1.86, 0.3, 3.6, 5.9], "r²SCAN+rVV10": [2.09, 2.09, -2.1, 1.6, 4.2], "optB88-vdW": [1.8, 1.8, 0.9, 4.1, 6.3], "RPBE": [0.51, 0.51, 13.0, 13.1, 13.1], "log10_prefactor": 20.0}, {"step": "Ru(CO)* → Ru* + CO*", "times": "2", "rev-vdW-DF2": [0.25, 0.47, 7.4, 8.2, 8.8], "r²SCAN+rVV10": [0.13, 0.52, 6.9, 7.8, 8.5], "optB88-vdW": [0.26, 0.52, 6.9, 7.8, 8.5], "RPBE": [0.28, 0.7, 5.0, 6.3, 7.1], "bonds_at_the_saddle": "Ru–C 2.37 Å", "log10_prefactor": 12.4}, {"step": "CO* → CO(g)", "times": "4", "rev-vdW-DF2": [1.77, 1.77, -2.3, 0.8, 3.0], "r²SCAN+rVV10": [1.87, 1.87, -3.4, -0.1, 2.2], "optB88-vdW": [1.72, 1.72, -1.7, 1.3, 3.4], "RPBE": [1.4, 1.4, 1.7, 4.1, 5.7], "log10_prefactor": 16.4}, {"step": "CH* + N* → HCN*", "times": "4", "rev-vdW-DF2": [0.09, 1.3, -0.7, 1.7, 3.5], "r²SCAN+rVV10": [0.17, 1.36, -1.2, 1.3, 3.1], "optB88-vdW": [0.05, 1.31, -0.7, 1.7, 3.4], "RPBE": [-0.42, 1.2, 0.4, 2.6, 4.2], "bonds_at_the_saddle": "C–N 1.95 Å", "log10_prefactor": 13.2}, {"step": "HCN* → HCN(g)", "times": "4", "rev-vdW-DF2": [0.84, 0.84, 7.1, 8.5, 9.5], "r²SCAN+rVV10": [0.9, 0.9, 6.5, 8.0, 9.0], "optB88-vdW": [0.82, 0.82, 7.4, 8.7, 9.7], "RPBE": [0.35, 0.35, 12.4, 12.8, 13.1], "log10_prefactor": 15.9}, {"step": "2 H* → H2*", "times": "6", "rev-vdW-DF2": [0.1, 0.2, 10.9, 11.2, 11.5], "r²SCAN+rVV10": [0.07, 0.17, 11.2, 11.5, 11.7], "optB88-vdW": [0.12, 0.24, 10.4, 10.8, 11.2], "RPBE": [0.05, 0.16, 11.3, 11.6, 11.8], "bonds_at_the_saddle": "H–H 1.32 Å", "log10_prefactor": 12.9}, {"step": "H2* → H2(g)", "times": "6", "rev-vdW-DF2": [0.35, 0.35, 11.5, 12.1, 12.4], "r²SCAN+rVV10": [0.48, 0.48, 10.1, 10.9, 11.4], "optB88-vdW": [0.26, 0.26, 12.5, 12.8, 13.1], "RPBE": [0.13, 0.13, 13.0, 13.1, 13.1], "log10_prefactor": 15.1}, {"step": "Ru* → Ru(s)", "times": "2", "reaction_energy_eV": {"rev-vdW-DF2": -1.86, "r²SCAN+rVV10": -1.65, "optB88-vdW": -1.77, "RPBE": -1.63}}, {"step": "2/3 Ru(s) + Si* → 1/3 Ru2Si3(s)", "times": "3", "reaction_energy_eV": {"rev-vdW-DF2": -1.12, "r²SCAN+rVV10": -1.31, "optB88-vdW": -1.09, "RPBE": -1.26}}]}, {"dose": "SiH4", "sum": "3 SiH4(g) → 6 H2(g) + 3 Si*", "steps": [{"step": "SiH4(g) → SiH4*", "times": "3", "rev-vdW-DF2": [-1.57, 0.0, 5.2, 5.1, 5.1], "r²SCAN+rVV10": [-1.78, 0.0, 5.2, 5.1, 5.1], "optB88-vdW": [-1.37, 0.0, 5.2, 5.1, 5.1], "RPBE": [-0.94, 0.0, 5.2, 5.1, 5.1]}, {"step": "SiH4* → SiH3* + H*, with no saddle by assumption", "times": "3", "note": "Many starts of SiH4* fell apart as they relaxed on the learned potential PET-MAD, so the simulation lets it split and rejoin with no saddle, beside any path that has one. DFT didn't test that.", "reaction_energy_eV": {"rev-vdW-DF2": 0.0, "r²SCAN+rVV10": 0.05, "optB88-vdW": -0.03, "RPBE": 0.03}}, {"step": "SiH3* → SiH2* + H*", "times": "3", "rev-vdW-DF2": [0.3, 0.61, 7.8, 8.9, 9.6], "r²SCAN+rVV10": [0.36, 0.72, 6.7, 7.9, 8.8], "optB88-vdW": [0.3, 0.64, 7.5, 8.6, 9.4], "RPBE": [0.33, 0.67, 7.2, 8.4, 9.2], "bonds_at_the_saddle": "Si–H 3.53 Å", "log10_prefactor": 14.2}, {"step": "SiH2* → SiH* + H*", "times": "3", "rev-vdW-DF2": [0.11, 0.44, 9.3, 10.0, 10.5], "r²SCAN+rVV10": [0.06, 0.43, 9.4, 10.1, 10.6], "optB88-vdW": [0.2, 0.55, 8.2, 9.1, 9.7], "RPBE": [0.21, 0.57, 8.0, 9.0, 9.6], "bonds_at_the_saddle": "Si–H 3.46 Å", "log10_prefactor": 13.9}, {"step": "SiH* → Si* + H*", "times": "3", "rev-vdW-DF2": [0.17, 0.42, 9.6, 10.3, 10.8], "r²SCAN+rVV10": [0.28, 0.58, 8.0, 9.0, 9.7], "optB88-vdW": [0.19, 0.46, 9.2, 9.9, 10.5], "RPBE": [0.26, 0.51, 8.6, 9.5, 10.1], "bonds_at_the_saddle": "Si–H 2.82 Å", "log10_prefactor": 14.0}, {"step": "2 H* → H2*", "times": "6", "values": "as above"}, {"step": "H2* → H2(g)", "times": "6", "values": "as above"}]}]}, "competing_reactions": {"fastest_steps_of_each_reactant_and_ligand": {"Ru(Me-amd)2(CO)2*": [{"step": "Ru(Me-amd)2(CO)2* → Ru(Me-amd)2(CO)* + CO*", "values": "as above"}, {"step": "Ru(Me-amd)2(CO)2* → Ru(Me-amd)2(CO)2(g)", "rev-vdW-DF2": [1.29, 1.29, 9.1, 11.3, 12.9], "r²SCAN+rVV10": [1.52, 1.52, 6.7, 9.4, 11.2], "optB88-vdW": [1.38, 1.38, 8.1, 10.6, 12.2], "RPBE": [-1.22, 0.0, 13.0, 13.1, 13.1], "log10_prefactor": 22.7}, {"step": "Ru(Me-amd)2(CO)2* → Ru(Me-amd)(CO)2* + Me-amd*", "note": "Its top isn't a converged saddle, but is held where a learned potential's was.", "rev-vdW-DF2": [-2.64, 0.37, 8.1, 8.8, 9.3], "r²SCAN+rVV10": [-2.81, 0.31, 8.8, 9.3, 9.7], "optB88-vdW": [-2.46, 0.44, 7.4, 8.2, 8.8], "RPBE": [-2.26, 0.69, 4.7, 6.0, 6.9], "log10_prefactor": 12.0}], "SiH4*": [{"step": "SiH4* → SiH3* + H*, with no saddle by assumption", "values": "as above"}, {"step": "SiH4* → SiH3* + H*", "rev-vdW-DF2": [0.0, 0.35, 10.1, 10.7, 11.2], "r²SCAN+rVV10": [0.05, 0.44, 9.2, 9.9, 10.5], "optB88-vdW": [-0.03, 0.36, 10.1, 10.7, 11.2], "RPBE": [0.03, 0.41, 9.6, 10.3, 10.8], "bonds_at_the_saddle": "Si–H 3.26 Å", "log10_prefactor": 13.9}, {"step": "SiH4* → SiH4(g)", "rev-vdW-DF2": [1.57, 1.57, -0.4, 2.4, 4.4], "r²SCAN+rVV10": [1.78, 1.78, -2.7, 0.5, 2.8], "optB88-vdW": [1.37, 1.37, 1.7, 4.2, 5.9], "RPBE": [0.94, 0.94, 6.3, 7.9, 9.1], "log10_prefactor": 16.2}], "Me-amd*": [{"step": "Me-amd* → CH3NC(CH3)NCH2* + H*", "values": "as above"}, {"step": "Me-amd* → CH3CNCH3* + CH3N*", "rev-vdW-DF2": [-0.03, 1.31, -0.7, 1.6, 3.2], "r²SCAN+rVV10": [0.03, 1.29, -0.5, 1.8, 3.4], "optB88-vdW": [-0.03, 1.33, -0.9, 1.4, 3.1], "RPBE": [0.13, 1.72, -5.1, -2.0, 0.1], "bonds_at_the_saddle": "C–N 2.16 Å", "log10_prefactor": 13.1}], "CO*": [{"step": "CO* → CO(g)", "values": "as above"}, {"step": "CO* → C* + O*", "rev-vdW-DF2": [0.97, 2.82, -17.4, -12.3, -8.6], "r²SCAN+rVV10": [0.8, 2.87, -17.9, -12.6, -9.0], "optB88-vdW": [0.95, 2.78, -16.9, -11.9, -8.3], "RPBE": [1.68, 3.33, -22.9, -16.8, -12.5], "bonds_at_the_saddle": "C–O 1.84 Å", "log10_prefactor": 12.5}]}, "the_precursor_alone": {"about": "One dose and purge of the precursor on the clean face at 400 °C, in rev-vdW-DF2's simulation.", "gases_given_off_less_taken_up_per_nm2": {"H2(g)": 8.6, "CO(g)": 3.0, "HCN(g)": 1.9, "Ru(Me-amd)2(CO)2(g)": -1.5, "CH3NCCH2(g)": 1.4, "C2H2(g)": 0.39, "CH3CHNCH3(g)": 0.032}, "left_on_each_nm2": {"N*": 2.6, "C2*": 2.5}, "one_of_its_routes": "3 RuSi(s) + Ru(Me-amd)2(CO)2(g) → Ru4Si3(s) + 2 CH3NCCH2(g) + 2 CO(g) + 4 H2(g) + C2* + 2 N*", "steps": [{"step": "Ru(Me-amd)2(CO)2(g) → Ru(Me-amd)2(CO)2*", "values": "as above"}, {"step": "Ru(Me-amd)2(CO)2* → Ru(Me-amd)2(CO)* + CO*", "values": "as above"}, {"step": "Ru(Me-amd)2(CO)* → Ru(Me-amd)(CO)* + Me-amd*", "values": "as above"}, {"step": "Ru(Me-amd)(CO)* → Ru(CO)* + Me-amd*", "values": "as above"}, {"step": "Me-amd* → CH3NC(CH3)NCH2* + H*", "times": "2", "values": "as above"}, {"step": "CH3NC(CH3)NCH2* → CH3NC(CH3)NCH* + H*", "times": "2", "values": "as above"}, {"step": "CH3NC(CH3)NCH* → CH3NC(CH3)N* + CH*", "times": "2", "values": "as above"}, {"step": "CH3NC(CH3)N* → CH3CNCH3* + N*", "times": "2", "values": "as above"}, {"step": "CH3CNCH3* → CH3NCCH2* + H*", "times": "2", "values": "as above"}, {"step": "CH3NCCH2* → CH3NCCH2(g)", "times": "2", "values": "as above"}, {"step": "Ru(CO)* → Ru* + CO*", "values": "as above"}, {"step": "CO* → CO(g)", "times": "2", "values": "as above"}, {"step": "CH* → C* + H*", "times": "2", "rev-vdW-DF2": [0.42, 1.08, 3.0, 4.8, 6.1], "r²SCAN+rVV10": [0.34, 1.17, 2.0, 4.0, 5.4], "optB88-vdW": [0.44, 1.0, 3.9, 5.5, 6.7], "RPBE": [0.61, 1.19, 1.8, 3.8, 5.2], "bonds_at_the_saddle": "C–H 1.75 Å", "log10_prefactor": 14.3}, {"step": "2 C* → C2*", "note": "Its top isn't a converged saddle, but is held where a learned potential's was.", "rev-vdW-DF2": [-0.04, 0.5, 2.7, 4.3], "r²SCAN+rVV10": [0.17, 1.46, -2.1, 0.6, 2.5], "optB88-vdW": [-0.14, 1.2, 0.7, 2.9, 4.4], "RPBE": [-0.55, 1.02, 2.6, 4.4, 5.7], "log10_prefactor": 13.4}, {"step": "2 H* → H2*", "times": "4", "values": "as above"}, {"step": "H2* → H2(g)", "times": "4", "values": "as above"}, {"step": "Ru* → Ru(s)", "values": "as above"}, {"step": "4 RuSi(s) → Ru4Si3(s) + Si*", "times": "3/4", "reaction_energy_eV": {"rev-vdW-DF2": 1.35, "r²SCAN+rVV10": 1.62, "optB88-vdW": 1.16, "RPBE": 1.5}}, {"step": "4/3 Ru(s) + Si* → 1/3 Ru4Si3(s)", "times": "3/4", "reaction_energy_eV": {"rev-vdW-DF2": -1.29, "r²SCAN+rVV10": -1.57, "RPBE": -1.47}}]}, "by_thermodynamics": {"about": "Each reactant's most favourable overall reaction by itself or with the film, whatever its rate, among the calculated solids and this network's gases, by rev-vdW-DF2's free energy at 300 °C.", "Ru(Me-amd)2(CO)2": {"reaction": "4 RuSi(s) + Ru(Me-amd)2(CO)2(g) → Si3N4(s) + SiO2(s) + 5 Ru(s) + 11/2 C(s) + 9/2 CH4(g)", "electronic energy, and free energy at 200, 300 and 400 °C with each gas at 1 bar, in eV": {"rev-vdW-DF2": [-11.86, -13.18, -13.38, -13.58], "r²SCAN+rVV10": [-12.8, -14.13, -14.33, -14.52], "optB88-vdW": [-13.08, -14.4, -14.61, -14.8], "RPBE": [-9.38, -10.7, -10.91, -11.1]}, "agreement": "The functionals agree on the sign at 300 °C, where they differ by up to 3.70 eV, or 28% of its mean size."}, "SiH4": {"reaction": "2 RuSi(s) + SiH4(g) → Ru2Si3(s) + 2 H2(g)", "electronic energy, and free energy at 200, 300 and 400 °C with each gas at 1 bar, in eV": {"rev-vdW-DF2": [-0.82, -1.31, -1.4, -1.49], "r²SCAN+rVV10": [-0.67, -1.16, -1.25, -1.34], "optB88-vdW": [-0.82, -1.3, -1.39, -1.49], "RPBE": [-0.56, -1.05, -1.14, -1.23]}, "agreement": "The functionals agree on the sign at 300 °C, where they differ by up to 0.26 eV, or 20% of its mean size."}}, "decomposition_in_the_gas": {"method": "Single points in Gaussian bases in our DFT code, on PBE0-D3(BJ) structures, for the single steps that a search with the learned potential OrbMol-v2 found likeliest. Saddles have transition-state theory's rates, and bonds that break without one a ceiling, from rejoining at every collision. The rates are for 10 Pa of the vapour in 100 Pa of N2, and are forward ones alone, so less is lost where the products rejoin. Surfaces, chains and routes of several steps aren't counted, and can be far faster. Against 5 measured rates of silanes' and aluminium alkyls' eliminations at high pressure, the rates were off by a mean factor of 18.1 in ωB97M-V, 19.8 in PBE0-D3(BJ) and 86.0 in r²SCAN-D4. As free-energy barriers, in ωB97M-V, 8 differences between them of over 0.2 eV (0.68 on average) were 29% off, and 100% had the right sign. So ωB97M-V missed our pass mark (tenfold, with differences under 50% off and 85% right in sign). No transition metal's rate was checked, nor the slowing at low pressure. These rates aren't in the simulation.", "Ru(Me-amd)2(CO)2": {"fastest_at_400_°C": "Ru(Me-amd)2(CO)2 → Ru(Me-amd)2(CO) + CO", "log10 of a ceiling on the calculated channels' forward rate per second at 200, 300 and 400 °C": {"ωB97M-V": [0.5, 3.6, 5.7], "PBE0-D3(BJ)": [-1.7, 1.6, 4.0], "r²SCAN-D4": [-1.7, 2.1, 3.8], "ωB97M(2)": [-1.5, 2.0, 4.4], "CCSD(T)": [-0.5, 2.7, 5.0]}}, "SiH4": {"fastest_at_400_°C": "SiH4 → SiH2 + H2", "doubts": ["This molecule is one of the check's. At 837 °C and high pressure, ωB97M-V's rate for single molecules is 7.4 times too slow."], "log10 of the calculated channels' forward rate per second at 200, 300 and 400 °C": {"ωB97M-V": [-13.9, -9.4, -6.3], "PBE0-D3(BJ)": [-14.8, -10.2, -6.9], "r²SCAN-D4": [-15.2, -10.5, -7.2], "ωB97M(2)": [-14.9, -10.2, -7.0], "CCSD(T)": [-14.4, -9.8, -6.7]}}}}, "simulated_growth": {"about": "Simulated every 25 °C. Growth is the metal's atoms a nm² in the last cycle, and counts from 0.15. It's unlimited, as in chemical vapour deposition, if it's over 30 or if a dose of the precursor by itself still deposits over a quarter as much after 200 to 1,900 s of it, on the shared steps, which lack any traps or routes that this cycle's add. That deposit may then still be changing, by tenfold or more. What one reactant deposits otherwise is named at about that share, and etching is a net loss of the metal. Such rates assume an endless supply of gas. Self-limited growth needn't be saturated, since the cycle may clear the residues that stop a reactant by itself. A window is where growth is self-limited, the metal's share of the deposit is within 9 at.% of the film's, the precursor doesn't go on depositing with its residues, and no foreign solid is named. One is named only if it's favoured at the end of every dose (in unlimited growth, of the precursor's), among the elements and the incomplete set of compounds, nearly all binary, that were calculated. The face also has to hold over one atom a nm² of each of its foreign elements, even if only in whole ligands, so a solid may be favoured within a window too. Of several, the one that gains most for each of its atoms is named, though another may be more stable. All four functionals put every checked deposition from a halide, a carbonyl or RuO4 too far uphill, by about half of its enthalpy's mean size, so a lack of growth, or etching, may be false even where they agree.", "doubt": "Any metal from the precursor by itself grows at this compound face's rates, though it would soon cover the face, so such growth may be false. The precursor's carbon has no sink in the model's main runs, so any that stays shuts the face, and limits the growth by assumption. A lack of deposition by the precursor alone, or a window's upper end, is therefore no sign that it's stable. In the other limit, if its carbon can also become graphite with no barrier, which may be too easy, the precursor alone first goes on depositing at 425 °C in rev-vdW-DF2. Only bare C atoms and chains become graphite, so any other fragments can jam the face, and delay that by over 100 K. Near or below the simulated amounts of N*, DFT's layers rebuild the face or react, so their saturation is unsure, and a real face may go on reacting.", "rev-vdW-DF2": {"outcomes": {"50 to 350 °C": "no growth of RuSi, with solid Si3N4 favoured", "375 to 425 °C": "unlimited growth, off the film's composition, with solid Si3N4 favoured", "450 °C": "unlimited growth, off the film's composition, with solid Si3N4 favoured; the precursor by itself deposits more if its residues can form RuC (which is unstable to its elements at 300 °C, and so stands for an impure film)", "475 to 575 °C": "unlimited growth, off the film's composition, with solid C favoured; the precursor by itself deposits more if its residues can form RuC (which is unstable to its elements at 300 °C, and so stands for an impure film)", "600 to 650 °C": "unlimited growth, off the film's composition, with solid C favoured"}, "°C": [100, 150, 200, 250, 300, 350, 400], "Ru in a cycle": [0, 0, 0, 0.01, 0.019, 0.075, 0.47], "Si in a cycle": [0, 0, 0, 0.015, 0.028, 0.11, 0.7], "Ru from the precursor alone, with no sink for its carbon": [0.02, 0.0058, 0, 0.0084, 0.015, 0.029, 0.21], "Ru from the precursor alone, if its residues can form solids, and its carbon graphite, with no barrier": [0.02, 0.0059, 0.008, 0, 0, 0.012, 0.11], "still_changing_in_the_last_cycle": "275 to 350 °C", "earlier_cycles_that_did_grow_where_the_last_doesn't,_if_ten_or_more": {"350 °C": 16}, "C left in broken ligands by its first dose": [4.6, 7.1, 4.8, 5.2, 5.4, 5.3, 5.1], "at_350_°C_where_the_cycles_give_no_growth": {"left_on_each_nm2": {"Si*": 14, "N*": 7.1, "C2*": 0.42}, "most_limiting_step": "CH* + N* → HCN*, in the dose and purge of Ru(Me-amd)2(CO)2. Its barrier on the bare face is 1.30 eV. Made ten times faster both ways, it raises the growth a few cycles later from 0.074 to 0.53, the most of 33 tried that pile up no residue. Over the last 20 of 200 more cycles the mean growth is 0.66 with that haste, and 0.071 without."}}, "r²SCAN+rVV10": {"outcomes": {"50 to 400 °C": "no growth of RuSi, with solid Si3N4 favoured", "425 to 450 °C": "unlimited growth, off the film's composition, with solid Si3N4 favoured", "475 to 525 °C": "unlimited growth, off the film's composition, with solid C favoured", "550 to 650 °C": "unlimited growth, off the film's composition, with solid C favoured; the precursor by itself deposits more if its residues can form RuC (which is unstable to its elements at 300 °C, and so stands for an impure film)"}, "°C": [100, 150, 200, 250, 300, 350, 400], "Ru in a cycle": [0.0064, 0, 0, 0.0099, 0.0055, 0.0075, 0.087], "Si in a cycle": [0.0096, 0, 0, 0.015, 0.0082, 0.011, 0.13], "Ru from the precursor alone, with no sink for its carbon": [0, 0, 0, 0.0079, 0.018, 0.013, 0.022], "Ru from the precursor alone, if its residues can form solids, and its carbon graphite, with no barrier": [0, 0, 0, 0.017, 0, 0, 0.011], "still_changing_in_the_last_cycle": "275 to 325 °C", "earlier_cycles_that_did_grow_where_the_last_doesn't,_if_ten_or_more": {"350 °C": 13, "375 °C": 16, "400 °C": 23}, "C left in broken ligands by its first dose": [4.5, 6.8, 6.5, 4.8, 5.1, 5.0, 4.5], "at_400_°C_where_the_cycles_give_no_growth": {"left_on_each_nm2": {"Si*": 15, "N*": 7.6}, "most_limiting_step": "CH* + N* → HCN*, in the dose and purge of Ru(Me-amd)2(CO)2. Its barrier on the bare face is 1.36 eV. Made ten times faster both ways, it raises the growth a few cycles later from 0.087 to 0.45, the most of 33 tried that pile up no residue. Over the last 20 of 200 more cycles the mean growth is 1.6 with that haste, and 0.087 without."}}, "optB88-vdW": {"outcomes": {"50 to 375 °C": "no growth of RuSi, with solid Si3N4 favoured", "400 to 500 °C": "unlimited growth, off the film's composition, with solid Si3N4 favoured", "525 to 625 °C": "unlimited growth, off the film's composition, with solid C favoured", "650 °C": "unlimited growth, off the film's composition, with solid C favoured; a dose converts or removes nearly all of the main solid within reach, so the amounts may depend on that assumed depth"}, "°C": [100, 150, 200, 250, 300, 350, 400], "Ru in a cycle": [0, 0, 0.011, 0.015, 0.014, 0.042, 0.23], "Si in a cycle": [0, 0.0052, 0.017, 0.022, 0.021, 0.063, 0.35], "Ru from the precursor alone, with no sink for its carbon": [0.027, 0.012, 0.013, 0.0098, 0.0059, 0.016, 0.097], "Ru from the precursor alone, if its residues can form solids, and its carbon graphite, with no barrier": [0.028, 0.018, 0.012, 0.011, 0.0064, 0, 0.076], "still_changing_in_the_last_cycle": "200 to 250 and 325 to 350 °C", "C left in broken ligands by its first dose": [4.6, 8.1, 5.0, 4.3, 4.3, 4.7, 4.8], "at_375_°C_where_the_cycles_give_no_growth": {"left_on_each_nm2": {"Si*": 14, "N*": 6.4, "C2*": 0.84}, "most_limiting_step": "CH* + N* → HCN*, in the dose and purge of Ru(Me-amd)2(CO)2. Its barrier on the bare face is 1.31 eV. Made ten times faster both ways, it raises the growth a few cycles later from 0.093 to 0.75, the most of 28 tried that pile up no residue. Over the last 20 of 200 more cycles the mean growth is 0.61 with that haste, and 0.092 without."}}, "RPBE": {"outcomes": {"50 to 650 °C": "no growth of RuSi"}, "°C": [100, 150, 200, 250, 300, 350, 400], "Ru in a cycle": [0, 0, 0, 0, 0, 0, 0], "Si in a cycle": [0, 0, 0, 0, 0, 0, 0], "Ru from the precursor alone, with no sink for its carbon": [0, 0, 0, 0, 0, 0, 0], "Ru from the precursor alone, if its residues can form solids, and its carbon graphite, with no barrier": [0, 0, 0, 0, 0, 0, 0], "C left in broken ligands by its first dose": [0, 0, 0, 0, 0, 0, 0], "at_400_°C_where_the_cycles_give_no_growth": {"left_on_each_nm2": {"Si*": 14}}}, "rev-vdW-DF2, if every adsorbate crowds every other": {"50 to 75 °C": "no growth of RuSi", "100 to 300 °C": "no growth of RuSi, with solid Si3N4 favoured", "325 to 450 °C": "no growth of RuSi", "475 to 550 °C": "no growth of RuSi; the precursor by itself deposits more if its residues can form RuC (which is unstable to its elements at 300 °C, and so stands for an impure film)", "575 to 650 °C": "no growth of RuSi"}}, "one_simulated_cycle": {"about": "Cycle 100 of rev-vdW-DF2's simulation at 375 °C, on each nm². Only the largest amounts are given.", "doses": [{"dose": "Ru(Me-amd)2(CO)2", "gases_given_off_less_taken_up": {"H2(g)": 0.67, "CO(g)": 0.39, "CH3NCCH2(g)": 0.36, "HCN(g)": 0.21, "Ru(Me-amd)2(CO)2(g)": -0.19, "C2H2(g)": 0.065, "N2(g)": 0.018}, "left_after_its_purge": {"Si*": 14, "N*": 6.1, "C2*": 0.84}, "change_in_solids": {"Ru2Si3(s)": 0.096}}, {"dose": "SiH4", "gases_given_off_less_taken_up": {"H2(g)": 0.52, "SiH4(g)": -0.29, "HCN(g)": 0.1, "N2(g)": 0.032, "C2H2(g)": 0.012}, "left_after_its_purge": {"Si*": 14, "N*": 5.9, "C2*": 0.77}, "change_in_solids": {}}]}, "simulated_window_up_to_400_°C": {"rev-vdW-DF2": "none", "r²SCAN+rVV10": "none", "optB88-vdW": "none", "RPBE": "none", "agreement": "No functional has one.", "rev-vdW-DF2, if every adsorbate crowds every other": "none"}}